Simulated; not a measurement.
{"formula": "Ti2SeS3", "space_group": "R-3m", "property": "optical response and colour of a metal", "method": {"name": "r²SCAN+rVV10", "program": "dft", "known_error": "In our tests on 21 metals, its reflectance near 633 nm missed the measured one by 4 percentage points in the median, but by 19 to 28 in copper, TiN and AuAl₂, and in an earlier test by 38 in VN."}, "notes": ["The spectrum is that of independent particles, without local fields or spin–orbit coupling. The free electrons' damping isn't calculated, but taken as 0.1 eV. The transitions between bands are smeared by 0.1 eV, and their lifetimes, which would smooth peaks and dips, are left out.", "A reflectance is a flat surface's at normal incidence, and the colour is that of its mirror reflection in daylight. They and ε are means over polarisations. The film is free-standing and has that mean ε, and the sunlight is AM1.5G. The sphere is far smaller than the wavelength, and a value for a range is a mean over photon energy. The dip is the lowest clear local minimum from 390 to 750 nm, and its place is only rough.", "Local fields would change ε most for light polarised perpendicular to its layers."], "caution": "Some of these results are doubtful; see the notes after them.", "structure": {"cell": {"a": 6.878, "c": 18.139}, "sites": [["Ti", "3a", 0, 0, 0], ["Ti", "9e", 0.5, 0, 0], ["Se", "6c", 0, 0, 0.2459], ["S", "18h", 0.1662, 0.8338, 0.5902]], "relaxed_in": "r²SCAN+rVV10", "starting_structure": "a calculated one from the Alexandria database"}, "values": {"unscreened_plasma_energy_of_free_electrons_eV": null, "polarisation_of_plasmon_and_onset": "none, as they are those of the mean ε", "lowest_plasmon_eV": null, "interband_onset_eV": null, "reflectance_percent": {"450 nm": 22, "550 nm": 41, "633 nm": 46, "650 nm": 46}, "permittivity_at_633_nm": {"ε1": 3.1, "ε2": 16}, "dip_in_reflectance": {"wavelength_nm": 440, "reflectance_percent": 21}, "interband_ε2": {"0.5 eV": 4.7, "0.75 eV": 9.7, "1 eV": 8.6, "1.25 eV": 9.5, "1.5 eV": 14, "2 eV": 15, "3 eV": 4.0, "5 eV": 8.7}, "colour_CIELAB": {"L*": 70, "a*": -1, "b*": 23, "C*": 23}, "sunlight_absorbed_by_an_opaque_piece_percent": 61, "daylight_through_a_10_nm_film_percent": 42, "width_of_hyperbolic_range_eV": 0.0, "absorption_of_a_small_sphere_in_water_um2_per_um3": {"400 to 700 nm": 15, "700 to 1350 nm": 3.2}, "mean_interband_ε2_from_800_to_2500_nm": 9.6}, "ground_state": {"method": "r²SCAN+rVV10", "program": "dft", "energy_above_hull_meV_per_atom": 14, "magnetic_order": "none"}, "notes_on_the_results": {"notes": ["In this method it is a semimetal, whose few free carriers depend on how the Fermi level is smeared. Their plasma energy comes out about 0.7 eV (0.8 across c and 0.3 along c), which is too rough to count as a value, and the plasmon gets none either.", "Up to 8 eV, the mean ε₂ of the transitions between bands has local peaks of 18 at 1.8 eV and 13 at 4.2 eV. It is already over 1 at 0.3 eV, the lowest energy that is looked at, so no onset is given.", "At 633 nm, by axis, ε is 0.79 + 20i across c and 7.8 + 7.1i along c. Depending on the polarisation, it reflects 53% across c and 31% along c, a contrast of 22 points.", "Between 0.5 and 5 eV, a small sphere of it in water absorbs with its most prominent peak at 2.48 eV, where its cross-section for each volume is 24 μm² per μm³ and ε is −0.22 + 6.8i for the polarisation that absorbs most. By 5 eV that cross-section has risen further, to 51. The sphere's plasmon needs ε₁ near −3.5 and a small ε₂.", "From 4.36 eV to 5.29 eV, ε₁ is negative for one polarisation and positive for another, and that is the widest of several such stretches. But to count as hyperbolic it has to be larger in size than ε₂ in both, and no such range is 0.05 eV wide. Within that stretch it comes nearest at 4.84 eV, where ε is −1.3 + 8.7i across c and 3.3 + 8.9i along c.", "The remaining notes are on the crystal's structure and ground state.", "The ground state's bands, in r²SCAN+rVV10, touch or overlap only slightly, and that functional can close a real gap."]}, "run_times": {"this_property": ["r²SCAN+rVV10 single point with independent-particle optics (12 atoms, 320 k-points, 149 bands, k·p interpolation between the k-points): 27 s on 16 vCPUs (AMD EPYC)."]}}